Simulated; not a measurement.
{"property": "capture of carriers at a defect's level", "host": "Hf₀.₅Zr₀.₅O₂ in hafnia's polar orthorhombic form, with Hf and Zr in alternate (001) planes", "formula": "HfZrO4", "space_group": "Pc", "defect": "C on a site of O next to a vacancy of O", "symbol": "C_O–v_O", "level": "(-2/-3)", "lies_on": "site 3 of O's 4 kinds (2 Hf and 2 Zr at a mean 2.19 Å in the crystal) and site 4 of O's 4 kinds (2 Hf and 2 Zr at a mean 2.19 Å in the crystal)", "method": "Every value is calculated by DFT, and not measured, in our plane-wave PAW DFT code. Each is under its method's name: the screened hybrid HSE06; DD-r²SCAN, which is r²SCAN with a share of 1/ε∞ = 0.205 of unscreened exact exchange; the middle-range hybrid HISS; or plain r²SCAN, whose gap is too narrow. The cell has 144 sites, on r²SCAN's lattice, with one mean-value k-point and smooth cutoffs centred on 510 eV (HSE06 and HISS) and 540 eV (DD-r²SCAN and r²SCAN). Each charge's start came from a search of many sites, shapes and spins in r²SCAN and HSE06, on an earlier build. HSE06 relaxed those starts. To find two states that a downhill path joins, one charge's structure is then given the other charge and relaxed. Each method relaxed both states at those spins, and followed each along the line through the minima, with closed shells kept unpolarised. Lower electronic states were searched for at both minima's structures, and not at the other points. The points take a looser SCF tolerance than the default, which moved a test's energy by under 0.2 meV. Where the carrier leaves its orbital on the defect, the difference of the two curves is extended as a straight line. Levels have Kumagai and Oba's correction (Phys. Rev. B 89, 195205), and count from that method's own band edges. The ions beyond the cell are added, as a second vibration that a point charge displaces, to the relaxation energies, Huang–Rhys factors, light, barriers and cross-sections. Cross-sections follow Alkauskas, Yan and Van de Walle (Phys. Rev. B 90, 075202), on each method's anharmonic curves. All take HSE06's electron–phonon coupling with the bands within 26 meV of the edge, uncorrected for the cell's charge, and a point charge's Sommerfeld factor at HSE06's harmonic mean mass. That analysis is by our own code. There is no spin–orbit coupling, dispersion term, vibrational entropy or narrowing of the gap by vibrations.", "lab_check": {"result": "This kind missed most of the marks that were set before it was compared with measurements. Only its levels passed. The figures are HSE06's, mostly for Si, Ge and GaN, and no gate oxide or silicon nitride was checked.", "levels": "Passed in HSE06 and DD-r²SCAN, and missed in the other two. 55 of 57 were found, and missed by 0.13 eV on average (10% of the gap), and by up to 0.67. DD-r²SCAN's missed by 0.13, HISS's by 0.18 and r²SCAN's by 0.28. Differences within a host missed by 0.14 eV, which is 90% of their mean size, though those over 0.2 eV had the right sign in 93% of pairs. The only three in oxides (Ga₂O₃ and ZnO) were all about 0.4 eV too shallow (34 to 71% of their depth). HSE06's gaps of GaN and AlN are 8% too narrow, and the other hybrids' 5 to 16% too wide. Oxides' gaps may be further off.", "relaxation_energies": "Missed. 20 were too large by 0.17 eV on average (53% of the measured mean), as an offset and not a factor, and the other hybrids' were larger still. In GaN about 0.07 eV of that comes from how the measured ones are defined. Changes within a host were good to 28%, and those over 0.1 eV had the right sign in 96% of pairs. Ten phonon energies were 37% too low, largely as they leave out the ions beyond the cell.", "light": "Missed. All 16 energies were too low, by 0.45 eV on average (17%; DD-r²SCAN's missed by 12% and HISS's by 11%) and by up to 1.3 in ZnO, though changes over 0.2 eV within a host all had the right sign. Ten widths in GaN were within 11% on average, but their order was unreliable.", "cross_sections": "Missed badly. 30 of 44 got a value. The 16 that release under three times their relaxation energy were off by a median factor of 10, and by up to 10⁵. The other 14 were off by a median factor of about 6,000, and by up to 10¹⁰ or more, nearly all too low, as were all 7 at attractive centres.", "barriers": "Missed. The cross-sections' own had a value for only 11, which missed by 0.02 eV on average, or as much as their size. Of the 16 classical barriers on the curves, 8 were under 0.1 eV, and the rest were 0.12 to 2.3 eV. So a high barrier or a small cross-section here doesn't show that the real capture is slow."}, "known_error": "A random sample, of 69 levels of 25 defects, was repeated in HSE06 in a cell about twice as large, at one k-point. In gaps over 2 eV the levels moved by 0.3% of the gap on average, the relaxation energies by 1.5% of their mean and the barriers by 5% of theirs. In narrower gaps those were 1.3%, 7% and 27%, the last mostly in a few cases. Cross-sections typically moved under twofold, but at worst by over 10⁵ (in Ge). By the later, fuller set of those repeats, about one in nine distances between the minima, and one in seven Huang–Rhys factors, moved by 10% or more. Searching 26 crossings in all coordinates changed their barriers by about 20% of their mean, and lowered 5 by over 0.1 eV. In a small cell, VASP's HSE06 repeated 172 sums of the two relaxation energies to 0.3% of their mean in the wider gaps, and to 0.5% in the narrower. In one more it ended in another electronic state, and was 55% higher. A barrier that rests on an extended curve is rough. Searching 61 defects again, with three times the random moves, found a lower state at 7 of their 183 stable charges (4%).", "definitions": "Q is the mass-weighted distance along the straight line from the higher charge's minimum (x = 0) to the lower's (x = 1). A charge's relaxation energy is its energy at the other's structure above its own minimum. Its phonon energy is from the cell's curvature along Q about that minimum, and its Huang–Rhys factor counts the phonons in its relaxation. A barrier on the curves is the least classical energy at which the two states meet, with the carrier at its band's edge. Tunnelling or a crossing off the line can make a real activation energy far lower, and a repulsive centre's field adds to it. Marcus's is (released − λ)²/4λ, for the mean relaxation energy λ, where the two are within twofold. A capture is inverted if it releases more than the final charge's relaxation energy. Light's energies are vertical ones, between the level and that band's edge. They're given where they lie in the gap and both charges keep the carrier on the defect, and don't show that it glows. A width is at half height, for a Gaussian. It takes one vibration along the line for all those in the cell, and so is narrower than they would give wherever soft and stiff ones both take part. A cross-section is for direct capture by many phonons alone, into one final structure, and is the coefficient over √(3kT/m), with the density-of-states mass. It leaves out capture through excited or hydrogen-like states, other vibrations, Auger capture and light, so a real one can be far larger. The carrier is taken to be in its band, though many oxides trap holes by themselves. A host's atom between the sites, with an empty site beside it, has sometimes just swung aside by about 1 Å, with its bonds whole. A small v is a vacancy.", "notes_with_values_in_HSE06_unless_they_name_another_method": ["In this host HSE06 traps a hole with no defect, about 0.35 eV from its band's edge. So a defect binds one only by as much as its level is deeper than that.", "Some of these results are doubtful; see the notes after them."], "band_gap_eV": {"HSE06": 5.62, "DD-r²SCAN": 6.33, "HISS": 6.49, "r²SCAN": 4.47}, "level_above_valence_band_eV": {"HSE06": 5.6, "DD-r²SCAN": 5.99, "HISS": 6.35, "r²SCAN": 4.74}, "distance_between_the_minima_u½Å": {"HSE06": 2.29, "DD-r²SCAN": 2.34, "HISS": 2.35, "r²SCAN": 2.1}, "longest_move_of_an_atom_Å": {"HSE06": 0.15, "DD-r²SCAN": 0.15, "HISS": 0.15, "r²SCAN": 0.13}, "part_of_each_relaxation_energy_from_ions_beyond_the_cell_eV": 0.29, "states": [{"charge": -2, "net_spin_μB": 0, "structure_in_HSE06": "One C lies on a 4-fold site of O, with 2 Zr at 2.08 to 2.10 Å, 2 Hf at 2.12 to 2.18 Å and 1 O at 2.65 Å. A 4-fold site of O is empty, 2.43 Å from the C.", "relaxation_energy_eV": {"HSE06": 0.81, "DD-r²SCAN": 0.85, "HISS": 0.88, "r²SCAN": 0.72}, "phonon_energy_meV": {"HSE06": 29, "DD-r²SCAN": 29, "HISS": 30, "r²SCAN": 29}, "Huang_Rhys_factor": {"HSE06": 22.0, "DD-r²SCAN": 23.0, "HISS": 23.0, "r²SCAN": 19.0}}, {"charge": -3, "net_spin_μB": 1, "structure_in_HSE06": "One C lies on a 4-fold site of O, with 2 Zr at 2.09 to 2.10 Å, 2 Hf at 2.10 to 2.16 Å and 1 O at 2.69 Å. A 4-fold site of O is empty, 2.47 Å from the C.", "relaxation_is_a_rough_one_from_an_extended_curve_in": "HSE06, DD-r²SCAN, HISS and r²SCAN", "relaxation_energy_eV": {"HSE06": 0.66, "DD-r²SCAN": 0.73, "HISS": 0.77, "r²SCAN": 0.65}, "phonon_energy_meV": {"HSE06": 27, "DD-r²SCAN": 28, "HISS": 29, "r²SCAN": 25}, "Huang_Rhys_factor": {"HSE06": 17.0, "DD-r²SCAN": 20.0, "HISS": 20.0, "r²SCAN": 18.0}}], "electron_capture": {"reaction": "C_O–v_O(-2) + e⁻ → C_O–v_O(-3)", "centre": "repulsive", "energy_released_eV": {"HSE06": 0.02, "DD-r²SCAN": 0.34, "HISS": 0.14, "r²SCAN": -0.27}, "barrier_rests_on_an_extended_curve_in": "r²SCAN", "barrier_on_the_curves_eV": {"DD-r²SCAN": 0.06}, "Marcus's_barrier_eV": {"HSE06": 0.18, "DD-r²SCAN": 0.06, "HISS": 0.14, "r²SCAN": 0.33}, "absorbed_light_that_frees_the_carrier_eV": {"HSE06": 0.83, "DD-r²SCAN": 1.19, "HISS": 1.03, "r²SCAN": 0.45}, "direct_multiphonon_cross_section_at_300_K_cm²": {"HSE06": 6.7e-21, "DD-r²SCAN": 1e-18, "HISS": 3.6e-20, "r²SCAN": 4.2e-24}, "its_range_among_the_hybrids_in_decades": 2.2, "in_HSE06": {"coupling_eV_per_u½Å": 0.035, "coupling_taken_at": "C_O–v_O(-3)", "Sommerfeld_factor_at_300_K": 0.0004, "coefficient_at_300_K_cm³_per_s": 5.8e-14, "cross_section_cm²": {"150 K": 1.3e-23, "450 K": 1.1e-19}, "its_activation_energy_near_300_K_eV": 0.2}}, "hole_capture": {"reaction": "C_O–v_O(-3) + h⁺ → C_O–v_O(-2)", "centre": "attractive", "energy_released_eV": {"HSE06": 5.6, "DD-r²SCAN": 5.99, "HISS": 6.35, "r²SCAN": 4.74}, "barrier_on_the_curves_eV": {"HSE06": "over 2.5", "DD-r²SCAN": "over 2.5", "HISS": "over 2.5", "r²SCAN": "over 2.5"}, "Marcus's_barrier_eV": {"HSE06": "over 2.5", "DD-r²SCAN": "over 2.5", "HISS": "over 2.5", "r²SCAN": "over 2.5"}, "emitted_light_eV": {"HSE06": 4.79, "DD-r²SCAN": 5.14, "HISS": 5.47, "r²SCAN": 4.02}, "its_width_at_0_K_eV": {"HSE06": 0.47, "DD-r²SCAN": 0.48, "HISS": 0.49, "r²SCAN": 0.46}, "doubts_on_the_cross_section": "In HSE06 the capture releases over three times its relaxation energy, where one vibration gives far too little, and other routes usually take over. An attractive centre often captures much faster through its hydrogen-like states.", "direct_multiphonon_cross_section_at_300_K_cm²": {"HSE06": "under 1e-24", "DD-r²SCAN": "under 1e-24", "HISS": "under 1e-24", "r²SCAN": "under 1e-24"}, "in_HSE06": {"coupling_eV_per_u½Å": 0.014, "coupling_taken_at": "C_O–v_O(-3)", "Sommerfeld_factor_at_300_K": 27.0}}, "agreement_between_methods": {"the_level_lies": {"in the gap's upper half": "HSE06, DD-r²SCAN and HISS", "outside the gap": "r²SCAN"}, "the_lower_barrier_on_the_curves_is": {"the electron's": "HSE06, DD-r²SCAN, HISS and r²SCAN"}, "the_electron's_capture_is": {"not inverted": "HSE06, DD-r²SCAN, HISS and r²SCAN"}, "the_hole's_capture_is": {"inverted": "HSE06, DD-r²SCAN, HISS and r²SCAN"}, "range_of_λ_among_the_hybrids_as_percent_of_its_mean": 11}, "atoms_in_HSE06": {"orbital_that_takes_the_carrier": "By Löwdin's projections at x = 0.5 and one k-point, which can make like atoms differ, it has 24% on Zr2 (mostly d), 19% on Hf1 (mostly d), 16% on Zr1 (mostly d) and 10% on Hf4 (mostly d), and 6% on the half of the atoms that is furthest from the defect.", "bonds_and_near_distances_that_change_most_Å_from_-2_to_-3": ["O8–Zr2 2.367 → 2.565", "Hf1–Zr2 3.376 → 3.206", "Zr1–Zr2 3.430 → 3.282", "Hf5–O4 3.099 → 2.958", "Hf1–Zr1 3.408 → 3.300", "O10–Zr2 2.119 → 2.190", "Hf1–O11 2.192 → 2.247", "Zr1–O9 2.116 → 2.168", "Hf6–O3 2.283 → 2.236"], "shortest_distances_between_a_vacancy's_neighbours_Å": ["Hf–Zr 3.38 → 3.21 (3.43 in the perfect crystal)", "Hf–Zr 3.41 → 3.30 (3.48 in the perfect crystal)", "Zr–Zr 3.43 → 3.28 (3.54 in the perfect crystal)", "Hf–Zr 3.47 → 3.38 (3.48 in the perfect crystal)", "Hf–Hf 3.55 → 3.51 (3.53 in the perfect crystal)", "Zr–Hf 3.89 → 3.84 (3.90 in the perfect crystal)"], "columns": "atom | place at x = 0, in Å from the defect's middle | move to x = 1, in Å | moments at x = 0 and 1, in μB | Bader charges likewise", "nearest_atoms": ["C1 | 0.09 0.01 -1.21 | -0.01 0.01 -0.04 | 0.00 0.03 | -1.94 -1.96", "Zr1 | -1.43 0.92 -0.07 | 0.01 -0.06 0.04 | 0.00 0.13 | 2.33 2.26", "Zr2 | 1.13 -1.36 -0.04 | -0.12 0.01 0.08 | 0.00 0.28 | 2.37 2.17", "Hf1 | -1.15 -1.36 2.44 | 0.01 0.03 -0.03 | 0.00 0.17 | 2.11 1.98", "Hf2 | 1.46 0.93 -2.54 | 0.01 -0.01 -0.01 | 0.00 0.03 | 2.64 2.62", "Hf3 | -1.07 -1.30 -2.51 | 0.01 0.01 -0.01 | 0.00 0.01 | 2.66 2.64", "Hf4 | 1.51 0.99 2.48 | 0.00 -0.03 -0.03 | 0.00 0.11 | 2.61 2.45", "O1 | 0.11 -0.01 3.67 | -0.01 0.01 0.01 | 0.00 0.01 | -1.42 -1.42", "O2 | 0.56 -2.38 1.80 | 0.01 0.00 0.07 | 0.00 0.02 | -1.41 -1.40", "O3 | 2.52 -0.34 1.22 | 0.05 -0.03 -0.02 | 0.00 0.01 | -1.41 -1.42", "O4 | -0.58 -2.54 -0.86 | 0.01 -0.07 -0.10 | 0.00 0.03 | -1.36 -1.37", "O5 | -2.71 -0.40 1.22 | -0.05 0.03 0.02 | 0.00 0.02 | -1.41 -1.41", "O6 | -0.08 -0.03 -3.92 | 0.01 0.00 -0.02 | 0.00 0.00 | -1.39 -1.40", "O7 | -2.62 -0.44 -1.34 | -0.01 -0.03 0.01 | 0.00 0.01 | -1.39 -1.39", "O8 | 2.83 -0.34 -1.33 | 0.04 0.05 -0.04 | 0.00 0.01 | -1.38 -1.37", "O9 | -0.63 2.77 -0.74 | 0.01 -0.01 0.01 | 0.00 0.00 | -1.37 -1.38", "O10 | 2.05 -3.09 -0.84 | -0.01 0.01 0.04 | 0.00 0.00 | -1.38 -1.38", "O11 | -0.62 -2.36 4.32 | 0.00 -0.01 0.02 | 0.00 0.00 | -1.37 -1.36", "Hf5 | 1.49 -4.06 -2.59 | -0.01 0.03 0.03 | 0.00 0.01 | 2.77 2.77", "Hf6 | 4.13 -1.37 2.47 | 0.00 0.01 -0.01 | 0.00 0.00 | 2.77 2.77"]}, "curves_in_HSE06": {"columns": "x | Q in u½Å | the cell's energy in eV above its own minimum, of C_O–v_O(-2) | of C_O–v_O(-3). Brackets mark a point that the curve leaves out, as one charge's electrons are changing their state there or before it, and a dash one that wasn't obtained.", "points": ["-2.18 | -4.98 | 2.614 | (2.805)", "-1.62 | -3.69 | 1.409 | (1.626)", "-1.07 | -2.44 | 0.605 | (0.849)", "-0.52 | -1.18 | 0.141 | (0.411)", "0.00 | 0.00 | 0.000 | (0.281)", "0.25 | 0.57 | 0.033 | 0.222", "0.50 | 1.14 | 0.130 | 0.106", "0.75 | 1.72 | 0.294 | 0.028", "1.00 | 2.29 | 0.523 | 0.000", "1.57 | 3.59 | 1.294 | 0.156", "2.11 | 4.81 | 2.353 | 0.615", "2.64 | 6.05 | 3.748 | 1.411", "3.20 | 7.32 | 5.546 | 2.609"]}, "host_crystal": {"primitive_cell_Å": ["0.0000 5.0511 0.0000", "-0.0077 0.0000 5.0781", "5.2654 0.0000 -0.0080"], "supercell_matrix": [[-2, 1, -1], [1, -2, -1], [-1, -2, 1]], "nearest_image_Å": 12.5, "means_over_directions_in_r²SCAN": {"optical_permittivity": 4.88, "static_permittivity": 23.6, "mean_longitudinal_optical_phonon_meV": 83}, "masses_of_one_band_and_valley_in_HSE06": {"electron": {"density_of_states": 1.8, "harmonic_mean": 1.8}, "hole": {"density_of_states": 2.5, "harmonic_mean": 1.7}}}, "notes_on_the_results": {"notes_with_values_in_HSE06_unless_they_name_another_method": ["This C_O–v_O(-3) lies 0.13 eV above the lowest that was found at that charge, which lies on site 2 of O's 4 kinds (2 Hf and 1 Zr at a mean 2.11 Å in the crystal) and site 2 of O's 4 kinds (2 Hf and 1 Zr at a mean 2.11 Å in the crystal). The level between the two charges' lowest states, which needs a change of site, is at 5.47 eV from the valence band's edge.", "C_O–v_O(-3) is never the lowest charge (a negative U), by at least 0.09 eV: -2 and -4 are equal at 5.38 eV from the valence band's edge, though their lowest states and its own aren't all on one kind of site.", "In the search for starts this pair at -3 lay above its separated parts at every Fermi level, so there it isn't bound, and would last only while they can't move.", "In r²SCAN the level lies outside the gap, so one of the two charges would give up its carrier to a band.", "With no defect, this host traps electrons in HSE06, and this level is little deeper than that, if at all. "]}, "run_times": ["HSE06 relaxation and search for lower electronic states in our DFT code, 4 runs (143 atoms): 33 to 47 s each on one H100.", "HSE06 in our DFT code: both charges' relaxations, the points of both curves, and the searches for lower electronic states (143 atoms): 216 s on one H100.", "HSE06 relaxation of the perfect supercell, and band edges in the primitive cell, in our DFT code (144 atoms): 24 s on one H200.", "HSE06 electron–phonon couplings with the band edges in our DFT code (143 atoms): 105 s on one H100.", "DD-r²SCAN in our DFT code: both charges' relaxations, the points of both curves, and the searches for lower electronic states (143 atoms): 333 s on one H100.", "DD-r²SCAN relaxation of the perfect supercell, and band edges in the primitive cell, in our DFT code (144 atoms): 24 s on one H200.", "HISS in our DFT code: both charges' relaxations, the points of both curves, and the searches for lower electronic states (143 atoms): 312 s on one H100.", "HISS relaxation of the perfect supercell, and band edges in the primitive cell, in our DFT code (144 atoms): 34 s on one H200.", "r²SCAN in our DFT code: both charges' relaxations, the points of both curves, and the searches for lower electronic states (143 atoms): 1,357 s on 32 vCPUs (AMD EPYC 9755).", "r²SCAN relaxation of the perfect supercell, and band edges in the primitive cell, in our DFT code (144 atoms): 17 s on 32 vCPUs (AMD EPYC)."]}